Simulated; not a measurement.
{"material": "amorphous In₇₇Ga₁₄Zr₉ oxide", "family": "amorphous oxide semiconductors", "design": {"base": "In", "second": "Zr", "second_percent": 9, "third": "Ga", "third_percent": 14, "fourth": null, "fourth_percent": 0}, "nominal_atomic_percent": {"Ga": 5.5, "In": 30.26, "O": 60.71, "Zr": 3.54}, "method": "One cell of this glass, which learned potentials quenched from the melt and DFT then relaxed. One cell's values scatter about the glass's. Springs kept the hot anions from pairing. So fast a quench leaves more disorder than a real glass has, and the composition may really crystallise or unmix. VASP then calculated the cells in r²SCAN+rVV10 at one k-point, without spin. A cell counts as relaxed if no force is over 0.15 eV/Å. A learned potential proposes how the ions follow a strain or a field, and directions in which it slides are pinned. That can leave one cell's modulus a fifth too high. The moduli are Voigt's averages, an upper bound. Neighbours are counted within 1.32 times the cation's usual distance to its three nearest anions, and their means are over the cations. The mean bond length averages each kind of bond's median. The formation energy is from the elements' crystals and molecules, whose runs had their own cutoff and k-meshes, with no correction. The electrons' responses are plain r²SCAN's. The spectrum is of independent electrons on a finer mesh, with the empty bands raised by HSE06's shift. Tauc's line is fitted where α is 30,000 to 200,000 per cm, and no gap is given where it ends well below the cells' lowest transitions. The index is at 633 nm, from ε∞ in a finite field, with that spectrum's dispersion.", "check_against_measurements": {"summary": "Against measurements on dense films and bulk glasses of oxides and oxynitrides, this method's mean error, and its root-mean-square error in a change, were: density 1% low and 5% (45 cases); Young's modulus 18% low and 21% (29 cases); index 1% high and 3% (34 cases); dielectric constant κ 3% low and 37% (76 cases); Tauc gap 13% low and 23% (31 cases, and 1 with no value). Over amorphous materials of all sorts, they were 1% high and 2% for 50 bond lengths, and 1% high and 13% for 53 coordination numbers. No formation energy or thermal conductivity was compared.", "properties": {"density": {"bar": "met", "least_change_taken_as_resolved": "12%"}, "Young's modulus": {"bar": "missed, with an error in a change of 21% (23% among films), against a bar of 11% and 64% for predicting no change", "least_change_taken_as_resolved": "26%"}, "refractive index": {"bar": "missed, with an error in a change of 4.1% among films, against a bar of 3.5% and 19% for predicting no change", "least_change_taken_as_resolved": "7%"}, "dielectric constant κ": {"bar": "missed, with an error in a change of 37% (45% among films), against a bar of 15% and 90% for predicting no change", "least_change_taken_as_resolved": "57%"}, "mean bond length": {"bar": "missed, with an error in a change of 2.7% among films, against a bar of 2% and 22% for predicting no change", "least_change_taken_as_resolved": "4%"}, "mean coordination number": {"bar": "missed, with an error in a change of 13% (15% among films), against a bar of 10% and 69% for predicting no change", "least_change_taken_as_resolved": "17%"}}}, "atoms_in_the_cell": {"Ga": 5, "In": 29, "O": 59, "Zr": 4}, "density_g_per_cm3": 6.243, "youngs_modulus_gpa": 87.695, "mean_coordination": 5.368, "mean_bond_length_angstrom": 2.111, "formation_energy_ev_per_atom": -2.01, "bulk_modulus_gpa": 88.532, "shear_modulus_gpa": 32.847, "failures": [], "structure_from_the_learned_potential": {"cubic_cell_side_angstrom": 11.016, "positions_angstrom": {"Ga": [[10.253, 4.17, 5.27], [0.459, 8.206, 2.287], [7.742, 2.537, 0.324], [3.207, 9.943, 6.698], [8.111, 5.732, 1.594]], "In": [[9.728, 0.184, 10.637], [5.321, 3.899, 1.01], [10.361, 3.235, 2.413], [7.432, 6.139, 9.441], [1.239, 1.964, 6.476], [1.75, 0.178, 1.605], [6.76, 4.139, 6.81], [3.156, 4.873, 6.123], [1.146, 8.4, 9.956], [3.972, 5.963, 8.903], [10.98, 9.781, 4.81], [6.665, 10.344, 5.168], [4.607, 9.042, 2.615], [8.993, 9.366, 7.944], [1.955, 3.208, 0.096], [7.336, 9.005, 0.336], [5.547, 5.793, 4.014], [4.435, 2.001, 6.022], [8.242, 0.413, 2.545], [9.004, 1.421, 5.755], [10.977, 6.706, 7.013], [2.688, 7.462, 4.652], [10.005, 3.214, 8.607], [3.184, 6.36, 1.189], [10.584, 5.7, 10.678], [6.884, 0.799, 8.791], [5.143, 1.119, 2.758], [4.529, 2.949, 9.174], [8.659, 7.186, 4.716]], "O": [[2.949, 0.78, 7.065], [2.432, 9.934, 10.89], [9.132, 5.037, 9.264], [7.999, 10.137, 9.689], [2.611, 9.505, 8.428], [10.97, 0.709, 5.524], [0.269, 3.811, 10.214], [2.076, 9.332, 5.382], [5.29, 8.792, 0.665], [6.343, 10.231, 2.948], [2.961, 1.776, 9.988], [7.327, 4.349, 0.647], [5.066, 5.798, 1.905], [8.591, 1.838, 9.752], [7.75, 7.646, 8.042], [4.752, 7.8, 4.239], [8.501, 3.031, 7.001], [5.749, 2.216, 7.637], [3.558, 10.843, 2.548], [2.66, 2.843, 5.181], [5.95, 4.957, 8.628], [8.699, 10.846, 4.42], [5.302, 7.723, 8.97], [1.567, 6.241, 5.877], [0.346, 1.48, 8.336], [9.32, 1.833, 1.28], [5.996, 2.36, 10.53], [7.346, 8.505, 5.552], [3.339, 5.412, 4.029], [5.2, 10.742, 9.36], [7.955, 7.03, 0.237], [9.244, 2.958, 4.257], [5.143, 3.972, 5.471], [8.887, 10.026, 1.193], [0.654, 0.831, 10.946], [7.906, 0.024, 7.047], [6.719, 6.038, 5.825], [2.998, 7.236, 10.319], [0.523, 4.189, 3.92], [3.829, 4.464, 10.631], [5.004, 9.569, 6.489], [10.187, 8.591, 6.44], [1.35, 2.272, 2.062], [6.858, 1.862, 1.923], [10.797, 9.888, 9.241], [1.896, 4.807, 1.525], [4.119, 6.67, 6.834], [7.53, 6.255, 3.215], [4.098, 2.898, 2.379], [0.386, 6.756, 8.979], [0.472, 10.029, 2.693], [2.384, 7.839, 2.528], [9.829, 5.088, 1.565], [0.208, 7.531, 0.621], [0.162, 3.722, 6.804], [10.468, 7.892, 3.804], [9.548, 5.737, 5.863], [3.203, 4.128, 8.02], [5.728, 1.118, 4.768]], "Zr": [[4.25, 9.205, 9.914], [2.384, 3.756, 3.253], [5.937, 7.69, 6.883], [1.713, 0.345, 9.251]]}}, "structure_relaxed_by_dft": {"cubic_cell_side_angstrom": 10.988, "positions_angstrom": {"Ga": [[10.181, 4.122, 5.265], [0.463, 8.197, 2.27], [7.739, 2.584, 0.273], [3.217, 9.911, 6.689], [8.067, 5.745, 1.567]], "In": [[9.712, 0.2, 10.606], [5.338, 3.849, 1.033], [10.33, 3.247, 2.388], [7.394, 6.124, 9.452], [1.247, 1.965, 6.474], [1.744, 0.182, 1.603], [6.746, 4.13, 6.793], [3.103, 4.858, 6.113], [1.164, 8.37, 9.919], [3.96, 5.908, 8.894], [10.955, 9.74, 4.809], [6.651, 10.311, 5.134], [4.56, 9.029, 2.62], [8.981, 9.331, 7.944], [1.948, 3.18, 0.103], [7.314, 9.042, 0.426], [5.526, 5.765, 4.021], [4.423, 2.007, 6.013], [8.215, 0.534, 2.553], [8.983, 1.388, 5.762], [10.89, 6.617, 7.037], [2.653, 7.441, 4.64], [9.987, 3.222, 8.58], [3.199, 6.325, 1.199], [10.57, 5.696, 10.647], [6.868, 0.78, 8.778], [5.128, 1.136, 2.723], [4.535, 2.905, 9.16], [8.65, 7.173, 4.694]], "O": [[2.953, 0.777, 7.072], [2.435, 9.904, 10.87], [9.148, 5.099, 9.16], [7.977, 10.111, 9.695], [2.613, 9.453, 8.411], [10.946, 0.688, 5.546], [0.258, 3.795, 10.201], [2.082, 9.329, 5.358], [5.266, 8.738, 0.685], [6.337, 10.248, 2.847], [2.97, 1.748, 9.98], [7.296, 4.421, 0.485], [5.078, 5.745, 1.917], [8.588, 1.859, 9.676], [7.738, 7.623, 8.023], [4.725, 7.777, 4.232], [8.516, 3.056, 6.936], [5.762, 2.204, 7.605], [3.539, 10.833, 2.555], [2.643, 2.825, 5.158], [5.937, 4.899, 8.624], [8.664, 10.817, 4.394], [5.314, 7.656, 8.971], [1.54, 6.249, 5.893], [0.351, 1.483, 8.32], [9.278, 1.871, 1.231], [5.998, 2.262, 10.51], [7.314, 8.47, 5.504], [3.306, 5.401, 4.014], [5.179, 10.697, 9.326], [7.952, 7.078, 0.247], [9.204, 2.89, 4.215], [5.131, 3.958, 5.434], [8.876, 10.074, 1.236], [0.666, 0.841, 10.915], [7.889, 0.008, 7.033], [6.696, 6.023, 5.824], [3.009, 7.202, 10.309], [0.493, 4.197, 3.919], [3.843, 4.423, 10.612], [5.016, 9.537, 6.478], [10.16, 8.537, 6.431], [1.304, 2.265, 2.07], [6.825, 2.071, 1.994], [10.784, 9.86, 9.215], [1.864, 4.806, 1.511], [4.107, 6.628, 6.84], [7.508, 6.214, 3.216], [4.016, 2.863, 2.315], [0.484, 6.692, 8.96], [0.473, 10.015, 2.707], [2.394, 7.83, 2.508], [9.781, 5.079, 1.538], [0.188, 7.534, 0.603], [0.188, 3.742, 6.792], [10.457, 7.849, 3.79], [9.476, 5.697, 5.843], [3.196, 4.055, 7.99], [5.667, 1.079, 4.742]], "Zr": [[4.249, 9.147, 9.908], [2.346, 3.747, 3.243], [5.934, 7.655, 6.876], [1.72, 0.329, 9.216]]}}, "run_times": ["melt and quench on the learned potential PET-MAD-S 1.6 (with VASP's single points, to correct its pressure), 6 runs (97 to 102 atoms): 3,561 to 6,061 s each on 16 vCPUs (AMD EPYC, Intel Xeon).", "r²SCAN+rVV10 relaxation in VASP, 6 runs (97 to 102 atoms): 999 to 8,737 s each on 16 vCPUs (AMD EPYC, Intel Xeon).", "r²SCAN response to a field in VASP, 4 runs (99 to 102 atoms): 1,322 to 3,288 s each on 16 vCPUs (AMD EPYC, Intel Xeon).", "r²SCAN+rVV10 force constants in VASP, 4 runs (99 to 102 atoms): 1,206 to 2,122 s each on 16 vCPUs (AMD EPYC).", "r²SCAN+rVV10 elastic constants in VASP, 6 runs (97 to 102 atoms): 2,328 to 4,510 s each on 16 vCPUs (AMD EPYC, Intel Xeon).", "HSE06 levels in VASP, 4 runs (99 to 102 atoms): 334 to 456 s each on 16 vCPUs (AMD EPYC).", "r²SCAN optical spectrum in VASP, 4 runs (99 to 102 atoms): 2,017 to 2,333 s each on 16 vCPUs (AMD EPYC)."]}